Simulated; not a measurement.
{"formula": "RhGa", "space_group": "P2_13", "property": "Bader charges", "method": {"name": "r²SCAN, with Bader's analysis of the density", "program": "our DFT code", "known_error": "In our tests on over 100 crystals, our DFT code's and VASP's mean charges of an element differed by 0.01 e in the median, and by about 0.3 e at most, in perchlorates, where our DFT code's match a calculation with all the electrons."}, "notes": ["A Bader charge is not an oxidation state: in a salt it's usually smaller, and in an alloy it also counts how the atoms share the space.", "Our own script averages the atoms' charges, and gives any maximum of the density on a bond between two like atoms of a non-metal or metalloid to those atoms.", "Electrons between the atoms, as in an electride, count as an atom's unless the density has a maximum there."], "structure": {"cell": {"a": 4.823}, "sites": [["Rh", "4a", 0.3569, 0.3569, 0.3569], ["Ga", "4a", 0.6575, 0.6575, 0.6575]], "relaxed_in": "r²SCAN", "starting_structure": "a calculated one from the Alexandria database"}, "values": {"mean_charges_e": {"Rh": -0.59, "Ga": 0.59}, "mean_basin_volumes_Å3": {"Rh": 16.5, "Ga": 11.6}}, "ground_state": {"method": "r²SCAN", "program": "our DFT code", "energy_above_hull_meV_per_atom": 67, "magnetic_order": "none"}, "notes_on_the_results": {"notes": ["The remaining notes are on the crystal's structure and ground state.", "The crystal lies 67 meV per atom above another structure of this formula, a measured one (COD 1540930) in space group Pm-3m."]}, "run_times": {"this_property": ["Our DFT code, r²SCAN single point with Bader charges (8 atoms, 864 k-points): 38 s on 4 vCPUs (Intel Xeon)."]}}